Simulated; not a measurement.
{"formula": "CdBeSe2", "space_group": "Pna2_1", "property": "point defect", "of": {"defect": "Li on Be's site"}, "method": {"name": "r²SCAN supercell at one k-point, searched from several starting structures in PBEsol, corrected for its size, and set against HSE06's band edges", "program": "VASP 6.6.1, with our DFT code for the band edges and the permittivity, and pydefect 0.10.1 for the correction", "known_error": "Twenty-four acceptors' levels were 0.26 eV from measured ones on average, and mostly too deep, and localised holes were up to 0.8 eV too deep; formation energies were 0.5 eV off for Schottky and Frenkel pairs, nearly all in halides, and a like calculation of neutral oxygen vacancies was 0.8 eV off."}, "notes": ["Charges from +1 to −1 were calculated, in a supercell of 64 atoms whose images lie 12.4 Å apart. There, at one mean-value k-point, away from Γ, VASP relaxed nine defect structures with PBEsol, and then, with r²SCAN, the best at each charge that the defect held. A relaxation stops, often at its first step in the second functional, once it is predicted to gain under 4 meV more in the first or 8 meV in the second, and that gain is counted. One that runs out of steps may have up to 50 meV left. The size correction (after Kumagai and Oba) uses a static permittivity of 9.0 to 9.7 by axis.", "The remaining notes are on the crystal's structure and ground state.", "The gap in r²SCAN is typically 20 to 30% too narrow, by our tests."], "caution": "Some of these results are doubtful; see the notes after them.", "structure": {"cell": {"a": 6.785, "b": 8.032, "c": 6.525}, "sites": [["Cd", "4a", 0.0887, 0.1227, 0], ["Be", "4a", 0.0719, 0.6258, 0.0014], ["Se", "4a", 0.0534, 0.5982, 0.6575], ["Se", "4a", 0.109, 0.1518, 0.5961]], "relaxed_in": "r²SCAN", "starting_structure": "a calculated one from the Alexandria database"}, "values": {"host_band_gap_eV": 2.81, "stable_charges": [0, -1], "further_charges_may_be_stable": true, "transition_levels": [{"charges": "0/-1", "above_valence_band_eV": 0.48, "below_conduction_band_eV": 2.33, "kind": "hole localised at the defect"}], "formation_energy_with_fermi_level_at_valence_band_top_eV": {"0": 0.96, "-1": 1.44}, "formation_energy_with_fermi_level_in_mid_gap_eV": 0.03, "growth_for_these_energies": {"favours_the_defect": "most", "chemical_potentials_from_elements_at_0_K_eV": {"Li": -2.14, "Be": -1.88}, "in_equilibrium_with": ["the phases into which the crystal would decompose, in its place", "elemental Se", "solid BeSe from the Materials Project", "solid Li₂Se from the Materials Project"]}, "unpaired_electrons": {"0": 1, "-1": 0}, "capture_of_a_carrier": {"charge_before": 0, "captures": "electron", "zero_phonon_line_eV": 2.33, "relaxation_energy_eV": 0.46, "mean_phonon_energy_meV": 34, "huang_rhys_factor": 13.5, "classical_barrier_to_nonradiative_capture_eV": 1.94, "emission_peak_if_radiative_eV": 1.88, "emission_width_at_300_K_eV": 0.39}}, "ground_state": {"method": "r²SCAN", "program": "our DFT code", "energy_above_hull_meV_per_atom": 26, "magnetic_order": "none"}, "notes_on_the_results": {"notes": ["Aligned by the mean electrostatic potential, HSE06's valence-band top lies 0.30 eV below r²SCAN's, and its conduction-band bottom 0.13 eV above r²SCAN's, whose gap is 2.38 eV with the supercell's settings. Unless it is said below, a deep level stays put while those edges move, so its depth changes by that edge's shift.", "At the level (0/−1) the hole is localised on a pair of Se that were 3.55 Å apart. Its energy is taken from the orbital that it empties, in the distorted cell with that orbital filled, since r²SCAN would spread it out, and moves with the valence-band top from r²SCAN to HSE06. It isn't known whether the defect can turn positive, since no starting structure put a second hole into the first one's distortion.", "At a charge of −1, it has 4 Se at 2.42 Å, where Be had 4 Se at 2.24 to 2.26 Å. At a charge of 0 the defect has the localised hole. It is shared by two Se, which close from 3.55 to 3.25 Å and hold 41% and 21% of its orbital.", "These energies put the crystal 26 meV per atom above its competing phases of other formulas, which is within the functional's error, so it is taken as level with them, which narrows the chemical potentials' range or fixes them.", "At a charge of 0 the defect can capture an electron from the conduction-band bottom, which frees 2.33 eV. The atoms then move, by 3.6 amu^½ Å in mass-weighted distance, and give 0.46 eV to phonons, so the emission peaks at 1.88 eV. Of that relaxation, 0.09 eV is the correction for the cell's size, mostly for the ions' polarisation beyond it. The motion and its forces are only those within the cell. By the forces that set off that motion, the phonons' mean energy is 34 meV, and so the Huang–Rhys factor is 13. That makes the band 0.29 eV wide at half its height in the cold, and 0.39 eV at 300 K. The two states' parabolas cross 1.9 eV up, which is the classical barrier to capture without light. Any error in HSE06's gap passes into these energies. Stiff modes rule the phonons' mean energy, so the Huang–Rhys factor is a lower bound. In our tests in GaN, this method's emission peaks were 0.15 to 0.9 eV too low.", "These further numbers aren't settled. A state at a charge of +1 isn't counted, since this method can't put a further, loosely held hole on the same footing as the trapped first one. If it is counted, then by r²SCAN's own states, at +1 and −1, without the trapped one, (+1/−1) lies 0.09 eV above the valence-band top.", "With the Fermi level less than 1.38 eV below the conduction-band bottom its energy is below zero, so it would form until it had pushed the Fermi level back.", "Only the nearest neighbours are listed, so longer bonds may be left out. HSE06 often makes so wide a gap too narrow, by a few tenths of an eV or, in the widest, by over 2 eV, so levels may lie further from one edge or both than is given, and one just inside the true gap may be missed. The edges' error also passes into the formation energies of charged states, and of those with a shallow or localised carrier."]}, "run_times": {"this_property": ["Our DFT code, r²SCAN single point (16 atoms, 36 k-points): 16 s on 4 vCPUs (AMD EPYC).", "Our DFT code, HSE06 single point (16 atoms, 36 k-points): 1.8 min on 16 vCPUs (AMD EPYC).", "Our DFT code, r²SCAN single point with band energies (16 atoms, 54 k-points, bands at 4 k-points): 22 s on 4 vCPUs (AMD EPYC).", "Our DFT code, r²SCAN DFPT Γ-point phonons, permittivity and Born charges with their ground state (16 atoms, 48 k-points, further k-points of its own for the field's response): 2.9 min on 16 vCPUs (AMD EPYC).", "pydefect, finite-size charge corrections, 11 runs: 2 to 3 s each on 4 vCPUs (AMD EPYC), summing to 23 s.", "Its runs, timed or not, include those on the perfect crystal, and any on an element, but not those behind its hull of competing phases."]}}